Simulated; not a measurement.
{"formula": "Cs3GaSe3", "space_group": "P2_1/c", "property": "effective masses", "method": {"name": "r²SCAN+rVV10 without spin–orbit coupling or phonons, as the bare bands' conductivity masses, averaged over each edge's carriers at 300 K", "program": "The DFT code and BoltzTraP2 26.3.1", "known_error": "We have no test on bands as narrow as its holes', whose masses depend strongly on the functional, and whose real carriers often hop as small polarons, while in our tests the electrons' masses of 12 semiconductors were 8% off HSE06's."}, "notes": ["A carrier's mass is the harmonic mean over directions.", "The distance to the next band is the least at one k-point, among the states within 0.1 eV of the edge.", "Spin–orbit coupling splits a degenerate valence top, and can make the holes' density-of-states mass lighter.", "Coordinates of k are in the reciprocal axes of the conventional cell.", "The remaining notes are on the crystal's structure and ground state.", "The gap in r²SCAN+rVV10 is typically 20 to 30% too narrow, by our tests."], "values": {"electron_mass_mₑ": 0.33, "electron_masses_by_direction_mₑ": {"at 10° from c": 0.32, "at 10° from the normal to the bc plane": 0.33, "along b": 0.35}, "electron_density_of_states_mass_mₑ": 0.32, "effective_density_of_conduction_states_at_300_K_per_cm3": 4.5e+18, "conduction_bottom_at": "Γ", "distance_to_the_next_conduction_band_eV": 0.13, "hole_mass_mₑ": 6.6, "hole_masses_by_direction_mₑ": {"along c": 2.7, "normal to the bc plane": 22, "along b": 29}, "hole_density_of_states_mass_mₑ": 10, "effective_density_of_valence_states_at_300_K_per_cm3": 8.2e+20, "valence_top_at": "zone-boundary point k = (0, 0, 0.5)", "distance_to_the_next_valence_band_eV": 0.0}, "structure": {"cell": {"a": 8.475, "b": 13.57, "c": 11.113, "beta": 125.89}, "sites": [["Cs", "4e", 0.1198, 0.1274, 0.4903], ["Cs", "4e", 0.1434, 0.0813, 0.8838], ["Cs", "4e", 0.3719, 0.6885, 0.5846], ["Ga", "4e", 0.4299, 0.0583, 0.3392], ["Se", "4e", 0.147, 0.1608, 0.1956], ["Se", "4e", 0.3643, 0.6065, 0.8925], ["Se", "4e", 0.3896, 0.5592, 0.2632]], "relaxed_in": "r²SCAN+rVV10", "starting_structure": "a calculated one from the Materials Project"}, "ground_state": {"method": "r²SCAN+rVV10", "program": "dft", "energy_above_hull_meV_per_atom": 0, "magnetic_order": "none"}, "notes_on_the_results": {"notes": ["Two bands meet at the valence top, to within 5 meV."]}, "run_times": {"this_property": ["r²SCAN+rVV10 single point with band energies, 7 runs (28 atoms, 12 k-points): from 14 s (bands at 22 k-points) to 2.9 min (bands at 189 k-points) on 16 vCPUs, summing to 8.5 min.", "BoltzTraP2, band interpolation and Boltzmann transport (28 atoms, 18 bands, 459 irreducible k-points): 14 s on 4 vCPUs (Intel Xeon).", "Together these used 2.3 vCPU-hours."]}}